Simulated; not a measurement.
{"material": "amorphous Si₇₂Al₁₅Zr₁₃ oxynitride with 54% N", "family": "silicate glasses and oxynitrides", "design": {"base": "Si", "second": "Zr", "second_percent": 13, "third": "Al", "third_percent": 15, "fourth": null, "fourth_percent": 0, "nitrogen": 54}, "nominal_atomic_percent": {"Al": 5.96, "N": 32.54, "O": 27.72, "Si": 28.62, "Zr": 5.17}, "method": "One cell of this glass, which learned potentials quenched from the melt and DFT then relaxed. One cell's values scatter about the glass's. Springs kept the hot anions from pairing. So fast a quench leaves more disorder than a real glass has, and the composition may really crystallise or unmix. VASP then calculated the cells in r²SCAN+rVV10 at one k-point, without spin. A cell counts as relaxed if no force is over 0.15 eV/Å. A learned potential proposes how the ions follow a strain or a field, and directions in which it slides are pinned. That can leave one cell's modulus a fifth too high. The moduli are Voigt's averages, an upper bound. Neighbours are counted within 1.32 times the cation's usual distance to its three nearest anions, and their means are over the cations. The mean bond length averages each kind of bond's median. The formation energy is from the elements' crystals and molecules, whose runs had their own cutoff and k-meshes, with no correction. The electrons' responses are plain r²SCAN's. The spectrum is of independent electrons on a finer mesh, with the empty bands raised by HSE06's shift. Tauc's line is fitted where α is 30,000 to 200,000 per cm, and no gap is given where it ends well below the cells' lowest transitions. The index is at 633 nm, from ε∞ in a finite field, with that spectrum's dispersion.", "check_against_measurements": {"summary": "Against measurements on dense films and bulk glasses of oxides and oxynitrides, this method's mean error, and its root-mean-square error in a change, were: density 1% low and 5% (45 cases); Young's modulus 18% low and 21% (29 cases); index 1% high and 3% (34 cases); dielectric constant κ 3% low and 37% (76 cases); Tauc gap 13% low and 23% (31 cases, and 1 with no value). Over amorphous materials of all sorts, they were 1% high and 2% for 50 bond lengths, and 1% high and 13% for 53 coordination numbers. No formation energy or thermal conductivity was compared.", "properties": {"density": {"bar": "met", "least_change_taken_as_resolved": "12%"}, "Young's modulus": {"bar": "missed, with an error in a change of 21% (23% among films), against a bar of 11% and 64% for predicting no change", "least_change_taken_as_resolved": "26%"}, "refractive index": {"bar": "missed, with an error in a change of 4.1% among films, against a bar of 3.5% and 19% for predicting no change", "least_change_taken_as_resolved": "7%"}, "dielectric constant κ": {"bar": "missed, with an error in a change of 37% (45% among films), against a bar of 15% and 90% for predicting no change", "least_change_taken_as_resolved": "57%"}, "Tauc gap": {"bar": "missed, with an error in a change of 23%, against a bar of 9% and 39% for predicting no change", "least_change_taken_as_resolved": "26%"}, "mean bond length": {"bar": "missed, with an error in a change of 2.7% among films, against a bar of 2% and 22% for predicting no change", "least_change_taken_as_resolved": "4%"}, "mean coordination number": {"bar": "missed, with an error in a change of 13% (15% among films), against a bar of 10% and 69% for predicting no change", "least_change_taken_as_resolved": "17%"}}}, "atoms_in_the_cell": {"Al": 6, "N": 32, "O": 27, "Si": 28, "Zr": 5}, "density_g_per_cm3": 3.223, "youngs_modulus_gpa": 166.603, "mean_coordination": 4.205, "mean_bond_length_angstrom": 1.797, "formation_energy_ev_per_atom": -1.97, "static_dielectric_constant": 8.361, "refractive_index": 1.916, "tauc_gap_ev": 3.962, "bulk_modulus_gpa": 126.102, "shear_modulus_gpa": 65.089, "electronic_dielectric_constant": 3.566, "hse06_gap_between_levels_at_gamma_ev": 4.134, "failures": [], "structure_from_the_learned_potential": {"cubic_cell_side_angstrom": 10.573, "positions_angstrom": {"Al": [[5.639, 5.913, 8.2], [6.615, 8.326, 6.142], [5.093, 5.659, 4.867], [5.755, 8.389, 3.371], [4.305, 8.813, 0.636], [2.667, 9.096, 5.667]], "N": [[1.062, 1.908, 2.796], [1.578, 10.456, 4.854], [8.126, 3.839, 10.159], [5.341, 1.244, 0.533], [1.189, 4.86, 6.373], [2.967, 8.574, 7.52], [6.098, 7.21, 4.794], [5.974, 7.811, 7.854], [6.033, 10.298, 3.479], [0.291, 7.447, 7.147], [4.927, 3.867, 4.478], [3.042, 5.912, 0.872], [1.739, 2.412, 0.384], [10.51, 6.242, 4.304], [1.891, 6.17, 8.963], [4.374, 4.936, 9.045], [9.79, 1.936, 8.888], [10.132, 8.82, 3.691], [4.243, 7.653, 9.772], [1.907, 3.392, 8.589], [0.737, 4.621, 2.065], [7.317, 7.741, 2.534], [5.514, 5.076, 1.949], [2.893, 9.959, 0.427], [9.561, 0.545, 3.676], [7.7, 5.932, 8.405], [8.657, 5.183, 2.776], [1.181, 0.5, 8.953], [10.021, 10.157, 6.574], [2.411, 2.602, 4.99], [1.861, 7.611, 4.976], [10.238, 3.415, 4.391]], "O": [[1.196, 7.58, 2.107], [3.74, 6.009, 3.689], [0.372, 2.042, 6.563], [6.018, 9.457, 0.849], [10.133, 4.737, 8.495], [7.028, 1.466, 9.024], [8.398, 9.866, 1.447], [8.729, 2.397, 2.159], [8.313, 5.312, 5.583], [8.679, 8.663, 8.392], [4.258, 9.373, 5.072], [7.83, 3.407, 7.49], [6.493, 10.044, 6.118], [4.79, 1.393, 5.563], [9.64, 6.179, 10.533], [3.472, 0.831, 3.117], [5.951, 5.208, 6.624], [5.041, 10.164, 8.819], [7.443, 7.679, 10.358], [3.37, 3.31, 2.172], [3.973, 3.574, 6.874], [0.278, 10.086, 1.083], [0.998, 8.476, 9.656], [6.15, 2.685, 2.522], [4.321, 2.096, 8.923], [8.418, 8.029, 5.955], [4.507, 7.832, 2.13]], "Si": [[3.649, 3.475, 8.433], [0.802, 7.63, 3.657], [1.603, 7.777, 8.277], [10.192, 4.811, 3.384], [4.881, 3.728, 2.809], [0.863, 6.445, 5.768], [1.333, 9.956, 10.334], [8.201, 2.621, 8.918], [4.044, 2.834, 5.456], [9.826, 9.95, 2.355], [3.466, 6.125, 9.841], [5.486, 1.068, 9.432], [1.679, 3.233, 1.864], [0.931, 3.256, 5.604], [10.536, 0.885, 7.667], [7.347, 8.551, 1.131], [0.98, 2.169, 9.491], [5.392, 10.558, 5.053], [7.57, 4.877, 6.875], [9.542, 8.567, 7.013], [4.473, 8.679, 8.412], [1.128, 4.812, 8.101], [7.488, 7.639, 8.762], [8.929, 5.188, 9.499], [10.472, 10.201, 4.843], [9.964, 2.129, 3.232], [4.17, 6.177, 2.144], [2.149, 1.223, 3.969]], "Zr": [[0.963, 6.243, 0.722], [8.244, 6.813, 4.075], [6.77, 0.772, 1.986], [7.472, 4.119, 1.608], [3.411, 1.216, 1.148]]}}, "structure_relaxed_by_dft": {"cubic_cell_side_angstrom": 10.558, "positions_angstrom": {"Al": [[5.639, 5.895, 8.192], [6.618, 8.312, 6.134], [5.102, 5.645, 4.859], [5.733, 8.397, 3.379], [4.299, 8.806, 0.637], [2.674, 9.083, 5.648]], "N": [[1.053, 1.897, 2.792], [1.573, 10.437, 4.851], [8.114, 3.827, 10.139], [5.327, 1.259, 0.528], [1.176, 4.857, 6.364], [2.971, 8.55, 7.5], [6.098, 7.203, 4.784], [5.969, 7.79, 7.842], [6.054, 10.297, 3.487], [0.298, 7.434, 7.141], [4.94, 3.852, 4.475], [3.031, 5.905, 0.886], [1.732, 2.4, 0.386], [10.499, 6.229, 4.284], [1.898, 6.155, 8.955], [4.387, 4.917, 9.055], [9.778, 1.933, 8.863], [10.114, 8.805, 3.678], [4.23, 7.645, 9.76], [1.914, 3.383, 8.578], [0.723, 4.617, 2.047], [7.29, 7.736, 2.535], [5.497, 5.076, 1.958], [2.886, 9.949, 0.429], [9.542, 0.546, 3.673], [7.694, 5.917, 8.384], [8.635, 5.198, 2.762], [1.183, 0.494, 8.93], [10.003, 10.138, 6.569], [2.409, 2.607, 4.983], [1.851, 7.607, 4.966], [10.218, 3.415, 4.38]], "O": [[1.175, 7.575, 2.086], [3.735, 6.003, 3.708], [0.368, 2.034, 6.535], [6.006, 9.456, 0.857], [10.131, 4.727, 8.5], [7.023, 1.449, 9.008], [8.389, 9.847, 1.437], [8.709, 2.399, 2.151], [8.312, 5.3, 5.571], [8.68, 8.637, 8.402], [4.267, 9.355, 5.039], [7.803, 3.394, 7.476], [6.486, 10.03, 6.128], [4.771, 1.387, 5.579], [9.605, 6.181, 10.521], [3.481, 0.835, 3.131], [5.939, 5.212, 6.604], [5.041, 10.142, 8.808], [7.4, 7.656, 10.345], [3.359, 3.301, 2.171], [3.965, 3.595, 6.865], [0.27, 10.085, 1.07], [1.001, 8.463, 9.64], [6.142, 2.675, 2.514], [4.311, 2.074, 8.889], [8.416, 8.013, 5.954], [4.488, 7.835, 2.136]], "Si": [[3.652, 3.468, 8.424], [0.802, 7.619, 3.644], [1.613, 7.76, 8.267], [10.164, 4.803, 3.368], [4.872, 3.72, 2.807], [0.858, 6.438, 5.754], [1.334, 9.949, 10.314], [8.19, 2.608, 8.9], [4.041, 2.838, 5.454], [9.813, 9.94, 2.35], [3.473, 6.112, 9.842], [5.478, 1.061, 9.417], [1.666, 3.228, 1.86], [0.929, 3.26, 5.59], [10.53, 0.883, 7.647], [7.33, 8.537, 1.13], [0.984, 2.165, 9.474], [5.396, 10.554, 5.05], [7.555, 4.864, 6.857], [9.537, 8.549, 7.015], [4.471, 8.661, 8.397], [1.137, 4.802, 8.09], [7.474, 7.622, 8.751], [8.911, 5.177, 9.481], [10.451, 10.182, 4.837], [9.944, 2.127, 3.231], [4.157, 6.176, 2.158], [2.145, 1.221, 3.971]], "Zr": [[0.956, 6.235, 0.708], [8.234, 6.813, 4.064], [6.773, 0.771, 1.972], [7.461, 4.111, 1.6], [3.408, 1.214, 1.166]]}}, "run_times": ["melt and quench on the learned potential PET-MAD-S 1.6 (with VASP's single points, to correct its pressure), 6 runs (96 to 98 atoms): 6,104 to 6,885 s each on 4 vCPUs (AMD EPYC).", "r²SCAN+rVV10 relaxation in VASP, 6 runs (96 to 98 atoms): 365 to 598 s each on 16 vCPUs (AMD EPYC, Intel Xeon).", "r²SCAN response to a field in VASP, 4 runs (98 atoms): 680 to 1,294 s each on 16 vCPUs (AMD EPYC, Intel Xeon).", "r²SCAN+rVV10 force constants in VASP, 4 runs (98 atoms): 328 to 617 s each on 16 vCPUs (AMD EPYC, Intel Xeon).", "r²SCAN+rVV10 elastic constants in VASP, 6 runs (96 to 98 atoms): 559 to 856 s each on 16 vCPUs (AMD EPYC).", "HSE06 levels in VASP, 4 runs (98 atoms): 106 to 182 s each on 16 vCPUs (AMD EPYC).", "r²SCAN optical spectrum in VASP, 4 runs (98 atoms): 674 to 877 s each on 16 vCPUs (AMD EPYC)."]}